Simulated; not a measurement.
{"formula": "Rb2PtSe2", "space_group": "Immm", "property": "spin–orbit splittings at the band edges", "method": {"name": "r²SCAN with spin–orbit coupling", "program": "dft", "known_error": "In our tests on 11 semiconductors with no atom heavier than tellurium, r²SCAN's split-off energies were typically 5% under the measured ones (in Carrier and Wei, arXiv:cond-mat/0403409), while its gaps are usually too narrow, and its spin splittings have had only one test against measurement (Sakano et al., arXiv:1205.3005)."}, "notes": ["The bands, and so the gap, were made self-consistent with spin–orbit coupling, with no atom moved.", "The crystal has an inversion, which with time reversal keeps every level twofold, so no band's spins are split.", "Coordinates of k are in the reciprocal axes of the conventional cell.", "The remaining notes are on the crystal's structure and ground state.", "The gap in r²SCAN+rVV10 is typically 20 to 30% too narrow, by our tests."], "caution": "The crystal's structure or ground state is in some doubt; see the notes after the results.", "values": {"r²SCAN_gap_without_the_coupling_eV": 1.28, "r²SCAN_gap_with_the_coupling_eV": 1.26, "valence_top_at": "Γ", "conduction_bottom_at": "near k = (0.26, 0.5, 0)", "valence_spin_splitting_meV": 0, "valence_spin_splitting_coefficient_α_eV_Å": 0, "conduction_spin_splitting_meV": 0, "conduction_spin_splitting_coefficient_α_eV_Å": 0}, "structure": {"cell": {"a": 3.78, "b": 7.55, "c": 10.059}, "sites": [["Rb", "4i", 0, 0, 0.3031], ["Pt", "2b", 0, 0.5, 0.5], ["Se", "4g", 0, 0.215, 0]], "relaxed_in": "r²SCAN+rVV10", "starting_structure": "a calculated one from the Materials Project"}, "ground_state": {"method": "r²SCAN+rVV10", "program": "dft", "energy_above_hull_meV_per_atom": 0, "magnetic_order": "none"}, "notes_on_the_results": {"notes": ["Without the coupling, neither edge is a threefold level that lies clear of the other bands, so no split-off energy is given.", "The remaining notes are on the crystal's structure and ground state.", "Learned potentials relaxed some other structures of this formula and put them higher, and DFT didn't calculate them, so one may still be lower."]}, "run_times": {"this_property": ["r²SCAN single point, 2 runs (5 atoms): 4 s (72 k-points) and 9 s (288 k-points) on 4 vCPUs (AMD EPYC).", "r²SCAN single point with band energies, 4 runs (5 atoms, 72 k-points): from 6 s (bands at 31 k-points) to 9 s (bands at 78 k-points) on 4 vCPUs (AMD EPYC), summing to 28 s.", "r²SCAN+SOC single point with band energies (5 atoms, 72 k-points, with a search for the band edges over many further k-points): 8 s on 16 vCPUs (AMD EPYC).", "Together these used 4.9 vCPU-minutes."]}}